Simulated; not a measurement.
{"material": "Si/Si₀.₈₇₅Sn₀.₁₂₅ on Si₀.₇₅Ge₀.₂₅(001)", "family": "junctions of silicon, germanium and tin", "design": {"substrate": "Si0.75Ge0.25", "face": "001", "first": "Si", "second": "Si0.875Sn0.125"}, "junction": "Si/Si₀.₈₇₅Sn₀.₁₂₅ on Si₀.₇₅Ge₀.₂₅(001)", "substrate": "Si0.75Ge0.25", "face": "001", "method": "VASP. Each layer is strained to the substrate's lattice and relaxed in r²SCAN+rVV10. Its band edges are HSE06's, plus the shift that spin–orbit coupling gives the valence edge in r²SCAN. A superlattice of the two, relaxed in r²SCAN, lines them up. An alloy's conduction edge is the centre of its lowest unfolded valley. Its valence edge comes from the centre of its cell's three top levels, split again by the standard three-band formula, with its parents' calculated splitting under this strain and the cell's own strength of spin–orbit coupling.", "check_against_measurements": {"summary": "Against 19 measured junctions on (001), the barrier for holes missed by 0.10 eV on average, which passed narrowly. Most were measured by only one laboratory each, 17 have pure silicon as one side, and only three differ in tin, by up to 10%. The four barriers for electrons all join silicon to alloys with at most 35% germanium, so those in germanium-rich or tin alloys are unchecked, as are junctions of germanium with its tin alloys, the (110) face and the gaps.", "properties": {"barrier for holes": {"bar": "met", "least_change_taken_as_resolved": "0.2 eV"}, "barrier for electrons": {"bar": "missed, with only four measured junctions against the six needed, though those were 0.05 eV off on average", "least_change_taken_as_resolved": "0.2 eV"}}}, "limits": "The atoms are at rest and the interfaces abrupt. Each layer is taken as coherent and uniform, whether or not it could be grown so. This method's gaps are mostly too small, by up to about 0.3 eV in cubic III–V compounds, 0.5 in cubic II–VI ones and 0.9 in ZnO, so it can close a narrow gap that is really open. Against the centre of the top levels in cells of 256 atoms, in r²SCAN without spin–orbit coupling, an alloy's valence edge was mostly within 0.04 eV, but up to 0.12 too low in alloys of very unlike anions, whose highest, partly localised level lay up to 0.18 above it. The small cell also mixes the valleys, so the conduction edge can lie 0.3 eV above the cell's lowest level, and is then uncertain by about 0.1.", "definition": "A barrier is the step in energy that a carrier meets in passing from the first layer into the second, as the mean of the superlattice's two interfaces. For electrons it is the second layer's conduction edge less the first's, and for holes the first layer's valence edge less the second's.", "barriers_eV": {"HSE06": {"electrons": 0.124, "holes": -0.302}, "HSE06 with spin–orbit coupling": {"electrons": 0.124, "holes": -0.365}}, "alignment_as_calculated": "of type II, with electrons in the first layer and holes in the second, whose edges lie 0.60 eV apart, though its smaller barrier is near enough to zero for the method's error to change the type", "first_layer": {"material": "Si", "cell": "four atoms", "unstrained_a_by_Vegards_law_A": 5.432, "mean_strain_in_plane_percent": 0.99, "strain_along_growth_axis_percent": -0.77, "mean_tensile_stress_in_plane_GPa": 1.8, "mean_bond_lengths_A": {"Si–Si": 2.362}, "band_gap_eV": {"HSE06": 0.964, "HSE06 with spin–orbit coupling": 0.961}, "HSE06_valleys_above_conduction_edge_eV": {"Δ": [0.16, 0.16, 0.0], "X": [0.31, 0.31, 0.16], "L": [1.12, 1.12, 1.12, 1.12], "Γ": [2.22]}, "r2SCAN_splitting_of_top_two_valence_bands_eV": 0.117, "structure_before_relaxing": {"cell_A": [[3.879, 0.0, 0.0], [0.0, 3.879, 0.0], [0.0, 0.0, 5.382]], "symbols": ["Si", "Si", "Si", "Si"], "positions_A": [[0.0, 0.0, 0.673], [1.94, 0.0, 2.018], [1.94, 1.94, 3.364], [0.0, 1.94, 4.709]]}, "structure_after_relaxing": {"cell_A": [[3.879, 0.0, 0.0], [0.0, 3.879, 0.0], [0.0, 0.0, 5.39]], "symbols": ["Si", "Si", "Si", "Si"], "positions_A": [[-0.0, 0.0, 0.674], [1.94, -0.0, 2.021], [1.94, 1.94, 3.369], [0.0, 1.94, 4.716]]}}, "second_layer": {"material": "Si0.875Sn0.125", "cell": "one special quasirandom structure of 32 atoms", "unstrained_a_by_Vegards_law_A": 5.569, "mean_strain_in_plane_percent": -1.49, "strain_along_growth_axis_percent": 1.04, "mean_tensile_stress_in_plane_GPa": -2.4, "mean_bond_lengths_A": {"Si–Si": 2.358, "Si–Sn": 2.522, "Sn–Sn": 2.681}, "band_gap_eV": {"HSE06": 0.787, "HSE06 with spin–orbit coupling": 0.721}, "HSE06_valleys_above_conduction_edge_eV": {"Δ": [0.0, 0.0, 0.15], "X": [0.04, 0.08, 0.18], "L": [0.91, 0.89, 0.9, 0.89], "Γ": [1.84]}, "splitting_of_top_two_valence_bands_from_its_parents_under_this_strain_eV": 0.086, "small_cells_own_highest_level_above_the_valence_edge_eV": 0.069, "structure_before_relaxing": {"cell_A": [[7.758, 0.0, 0.0], [0.0, 7.758, 0.0], [0.0, 0.0, 11.296]], "symbols": ["Si", "Si", "Si", "Si", "Si", "Si", "Si", "Si", "Si", "Si", "Si", "Si", "Si", "Si", "Si", "Si", "Si", "Si", "Si", "Sn", "Si", "Sn", "Si", "Sn", "Si", "Si", "Si", "Si", "Si", "Si", "Sn", "Si"], "positions_A": [[0.0, 0.0, 0.706], [1.94, 0.0, 2.118], [1.94, 1.94, 3.53], [0.0, 1.94, 4.942], [0.0, 0.0, 6.354], [1.94, 0.0, 7.766], [1.94, 1.94, 9.178], [0.0, 1.94, 10.59], [0.0, 3.879, 0.706], [1.94, 3.879, 2.118], [1.94, 5.819, 3.53], [0.0, 5.819, 4.942], [0.0, 3.879, 6.354], [1.94, 3.879, 7.766], [1.94, 5.819, 9.178], [0.0, 5.819, 10.59], [3.879, 0.0, 0.706], [5.819, 0.0, 2.118], [5.819, 1.94, 3.53], [3.879, 1.94, 4.942], [3.879, 0.0, 6.354], [5.819, 0.0, 7.766], [5.819, 1.94, 9.178], [3.879, 1.94, 10.59], [3.879, 3.879, 0.706], [5.819, 3.879, 2.118], [5.819, 5.819, 3.53], [3.879, 5.819, 4.942], [3.879, 3.879, 6.354], [5.819, 3.879, 7.766], [5.819, 5.819, 9.178], [3.879, 5.819, 10.59]]}, "structure_after_relaxing": {"cell_A": [[7.758, 0.0, 0.0], [0.0, 7.758, 0.0], [0.0, 0.0, 11.253]], "symbols": ["Si", "Si", "Si", "Si", "Si", "Si", "Si", "Si", "Si", "Si", "Si", "Si", "Si", "Si", "Si", "Si", "Si", "Si", "Si", "Sn", "Si", "Sn", "Si", "Sn", "Si", "Si", "Si", "Si", "Si", "Si", "Sn", "Si"], "positions_A": [[0.022, 0.006, 0.704], [1.902, -0.017, 2.14], [1.825, 1.954, 3.397], [0.038, 1.957, 4.865], [0.133, -0.009, 6.168], [1.886, -0.043, 7.732], [1.83, 1.936, 9.035], [0.032, 1.965, 10.56], [0.041, 3.886, 0.724], [1.903, 3.892, 2.136], [1.92, 5.793, 3.515], [0.022, 5.797, 4.887], [0.028, 3.887, 6.273], [1.905, 3.914, 7.741], [1.909, 5.815, 9.179], [0.132, 5.813, 10.679], [3.859, -0.082, 0.836], [5.859, -0.039, 2.112], [5.935, 1.937, 3.42], [3.848, 1.952, 4.875], [3.73, -0.116, 6.305], [5.852, 0.064, 7.631], [5.946, 2.065, 9.127], [3.866, 1.958, 10.562], [3.845, 3.967, 0.857], [5.86, 3.914, 2.113], [5.84, 5.816, 3.544], [3.857, 5.785, 4.901], [3.865, 3.969, 6.409], [5.865, 3.833, 7.639], [5.818, 5.72, 9.295], [3.728, 5.809, 10.697]]}}, "superlattice_before_relaxing": {"cell_A": [[7.758, 0.0, 0.0], [0.0, 7.758, 0.0], [0.0, 0.0, 33.05]], "symbols": ["Si", "Si", "Si", "Si", "Si", "Si", "Si", "Si", "Si", "Si", "Si", "Si", "Si", "Si", "Si", "Si", "Si", "Si", "Si", "Si", "Si", "Si", "Si", "Si", "Si", "Si", "Si", "Si", "Si", "Si", "Si", "Si", "Si", "Si", "Si", "Si", "Si", "Si", "Si", "Si", "Si", "Si", "Si", "Si", "Si", "Si", "Si", "Si", "Si", "Si", "Si", "Si", "Si", "Si", "Si", "Si", "Si", "Si", "Si", "Si", "Si", "Si", "Si", "Si", "Si", "Si", "Si", "Sn", "Si", "Sn", "Si", "Sn", "Si", "Si", "Si", "Si", "Si", "Si", "Sn", "Si", "Si", "Si", "Si", "Si", "Si", "Si", "Si", "Si", "Si", "Si", "Si", "Sn", "Si", "Si", "Si", "Si"], "positions_A": [[0.0, 0.0, 0.674], [1.94, 0.0, 2.021], [1.94, 1.94, 3.369], [0.0, 1.94, 4.716], [0.0, 0.0, 6.064], [1.94, 0.0, 7.411], [1.94, 1.94, 8.759], [0.0, 1.94, 10.106], [0.0, 0.0, 11.454], [1.94, 0.0, 12.801], [1.94, 1.94, 14.149], [0.0, 1.94, 15.497], [0.0, 3.879, 0.674], [1.94, 3.879, 2.021], [1.94, 5.819, 3.369], [0.0, 5.819, 4.716], [0.0, 3.879, 6.064], [1.94, 3.879, 7.411], [1.94, 5.819, 8.759], [0.0, 5.819, 10.106], [0.0, 3.879, 11.454], [1.94, 3.879, 12.801], [1.94, 5.819, 14.149], [0.0, 5.819, 15.497], [3.879, 0.0, 0.674], [5.819, 0.0, 2.021], [5.819, 1.94, 3.369], [3.879, 1.94, 4.716], [3.879, 0.0, 6.064], [5.819, 0.0, 7.411], [5.819, 1.94, 8.759], [3.879, 1.94, 10.106], [3.879, 0.0, 11.454], [5.819, 0.0, 12.801], [5.819, 1.94, 14.149], [3.879, 1.94, 15.497], [3.879, 3.879, 0.674], [5.819, 3.879, 2.021], [5.819, 5.819, 3.369], [3.879, 5.819, 4.716], [3.879, 3.879, 6.064], [5.819, 3.879, 7.411], [5.819, 5.819, 8.759], [3.879, 5.819, 10.106], [3.879, 3.879, 11.454], [5.819, 3.879, 12.801], [5.819, 5.819, 14.149], [3.879, 5.819, 15.497], [0.022, 0.006, 16.874], [1.902, 7.741, 18.31], [1.825, 1.954, 19.567], [0.038, 1.957, 21.035], [0.133, 7.75, 22.338], [1.886, 7.715, 23.903], [1.83, 1.936, 25.205], [0.032, 1.965, 26.73], [0.041, 3.886, 16.895], [1.903, 3.892, 18.306], [1.92, 5.793, 19.686], [0.022, 5.797, 21.057], [0.028, 3.887, 22.443], [1.905, 3.914, 23.911], [1.909, 5.815, 25.35], [0.132, 5.813, 26.849], [3.859, 7.677, 17.006], [5.859, 7.72, 18.282], [5.935, 1.937, 19.59], [3.848, 1.952, 21.045], [3.73, 7.642, 22.475], [5.852, 0.064, 23.801], [5.946, 2.065, 25.298], [3.866, 1.958, 26.732], [3.845, 3.967, 17.027], [5.86, 3.914, 18.283], [5.84, 5.816, 19.715], [3.857, 5.785, 21.072], [3.865, 3.969, 22.579], [5.865, 3.833, 23.809], [5.818, 5.72, 25.465], [3.728, 5.809, 26.867], [0.022, 0.006, 28.127], [1.902, 7.741, 29.564], [1.825, 1.954, 30.821], [0.038, 1.957, 32.289], [0.041, 3.886, 28.148], [1.903, 3.892, 29.56], [1.92, 5.793, 30.939], [0.022, 5.797, 32.311], [3.859, 7.677, 28.26], [5.859, 7.72, 29.536], [5.935, 1.937, 30.843], [3.848, 1.952, 32.298], [3.845, 3.967, 28.281], [5.86, 3.914, 29.537], [5.84, 5.816, 30.968], [3.857, 5.785, 32.325]]}, "superlattice_after_relaxing": {"cell_A": [[7.758, 0.0, 0.0], [0.0, 7.758, 0.0], [0.0, 0.0, 33.05]], "symbols": ["Si", "Si", "Si", "Si", "Si", "Si", "Si", "Si", "Si", "Si", "Si", "Si", "Si", "Si", "Si", "Si", "Si", "Si", "Si", "Si", "Si", "Si", "Si", "Si", "Si", "Si", "Si", "Si", "Si", "Si", "Si", "Si", "Si", "Si", "Si", "Si", "Si", "Si", "Si", "Si", "Si", "Si", "Si", "Si", "Si", "Si", "Si", "Si", "Si", "Si", "Si", "Si", "Si", "Si", "Si", "Si", "Si", "Si", "Si", "Si", "Si", "Si", "Si", "Si", "Si", "Si", "Si", "Sn", "Si", "Sn", "Si", "Sn", "Si", "Si", "Si", "Si", "Si", "Si", "Sn", "Si", "Si", "Si", "Si", "Si", "Si", "Si", "Si", "Si", "Si", "Si", "Si", "Sn", "Si", "Si", "Si", "Si"], "positions_A": [[-0.016, 0.006, 0.632], [1.917, -0.018, 2.012], [1.942, 1.942, 3.346], [0.0, 1.941, 4.708], [0.001, 0.013, 6.087], [1.942, 0.004, 7.432], [1.943, 1.939, 8.786], [0.002, 1.939, 10.137], [0.004, -0.001, 11.49], [1.945, 0.001, 12.846], [1.941, 1.934, 14.213], [-0.005, 1.93, 15.566], [-0.011, 3.88, 0.622], [1.918, 3.901, 2.009], [1.906, 5.82, 3.388], [0.002, 5.819, 4.769], [0.001, 3.867, 6.088], [1.942, 3.874, 7.432], [1.94, 5.817, 8.781], [0.002, 5.816, 10.137], [0.003, 3.876, 11.494], [1.945, 3.872, 12.849], [1.953, 5.817, 14.194], [-0.011, 5.819, 15.502], [3.888, -0.121, 0.724], [5.836, -0.023, 2.035], [5.813, 1.943, 3.355], [3.876, 1.941, 4.712], [3.877, 0.001, 6.07], [5.815, 0.004, 7.431], [5.816, 1.939, 8.787], [3.878, 1.939, 10.136], [3.877, 0.002, 11.484], [5.816, 0.002, 12.83], [5.822, 1.93, 14.198], [3.889, 1.93, 15.563], [3.884, 4.006, 0.713], [5.836, 3.906, 2.024], [5.848, 5.818, 3.405], [3.874, 5.819, 4.715], [3.877, 3.879, 6.071], [5.815, 3.874, 7.431], [5.819, 5.818, 8.782], [3.878, 5.816, 10.136], [3.878, 3.873, 11.489], [5.816, 3.871, 12.841], [5.808, 5.821, 14.172], [3.893, 5.819, 15.558], [-0.004, -0.042, 16.892], [1.926, 7.719, 18.253], [1.824, 1.963, 19.482], [0.063, 1.959, 21.001], [0.146, 7.74, 22.296], [1.886, 7.712, 23.879], [1.828, 1.937, 25.18], [0.038, 1.972, 26.712], [-0.017, 3.91, 16.869], [1.925, 3.906, 18.194], [1.954, 5.777, 19.631], [0.032, 5.79, 20.994], [0.038, 3.891, 22.407], [1.904, 3.916, 23.889], [1.91, 5.815, 25.329], [0.141, 5.811, 26.836], [3.891, 7.752, 16.93], [5.842, 7.732, 18.285], [5.941, 1.933, 19.596], [3.828, 1.956, 21.007], [3.726, 7.647, 22.449], [5.859, 0.064, 23.77], [5.95, 2.068, 25.278], [3.861, 1.965, 26.715], [3.902, 3.876, 16.908], [5.841, 3.892, 18.28], [5.813, 5.81, 19.689], [3.854, 5.779, 21.062], [3.863, 3.962, 22.561], [5.871, 3.833, 23.782], [5.818, 5.719, 25.452], [3.719, 5.806, 26.857], [0.026, 0.013, 28.104], [1.894, 7.758, 29.558], [1.821, 1.931, 30.884], [-0.027, 1.938, 32.298], [0.057, 3.887, 28.147], [1.895, 3.89, 29.613], [1.905, 5.836, 30.962], [-0.01, 5.828, 32.334], [3.85, 7.681, 28.242], [5.86, 7.723, 29.499], [5.931, 1.943, 30.79], [3.901, 1.938, 32.309], [3.823, 3.968, 28.285], [5.86, 3.924, 29.504], [5.85, 5.825, 30.932], [3.884, 5.828, 32.291]]}, "run_times": ["r²SCAN+rVV10 relaxation of a strained layer in VASP, 2 runs (4 to 32 atoms): 111 to 1,434 s each on 16 vCPUs (AMD EPYC).", "r²SCAN and HSE06 levels of a strained layer in VASP, 2 runs (4 to 32 atoms): 34 to 588 s each on 16 vCPUs (AMD EPYC, Intel Xeon).", "r²SCAN levels of a strained layer, without and with spin–orbit coupling, in VASP, 2 runs (4 to 32 atoms): 35 to 381 s each on 16 vCPUs (AMD EPYC, Intel Xeon).", "r²SCAN relaxation of the superlattice in VASP (96 atoms): 443 s on 60 vCPUs (AMD EPYC)."]}